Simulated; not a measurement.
{"formula": "Y2RhIr3Si4", "space_group": "P-4m2", "property": "optical response and colour of a metal", "method": {"name": "r²SCAN", "program": "dft", "known_error": "In our tests on 21 metals, its reflectance near 633 nm missed the measured one by 4 percentage points in the median, but by 19 to 28 in copper, TiN and AuAl₂, and in an earlier test by 38 in VN."}, "notes": ["The spectrum is that of independent particles, without local fields or spin–orbit coupling. The free electrons' damping isn't calculated, but taken as 0.1 eV. The transitions between bands are smeared by 0.1 eV, and their lifetimes, which would smooth peaks and dips, are left out.", "A reflectance is a flat surface's at normal incidence, and the colour is that of its mirror reflection in daylight. They and ε are means over polarisations. The film is free-standing and has that mean ε, and the sunlight is AM1.5G. The sphere is far smaller than the wavelength, and a value for a range is a mean over photon energy.", "The lowest plasmon is taken as the first energy at which ε₁ rises through zero with an ε₂ under 2, or under 5 if that zero is sharp. The strongest peak of energy loss can lie far higher. Over 8 eV ε₁ often grazes zero, so the plasmon can be many eV wide, and another zero could have counted. Its energy hasn't been tested against measurement."], "structure": {"cell": {"a": 4.056, "c": 9.943}, "sites": [["Y", "2g", 0, 0.5, 0.2506], ["Rh", "1a", 0, 0, 0], ["Ir", "1b", 0.5, 0.5, 0], ["Ir", "1c", 0.5, 0.5, 0.5], ["Ir", "1d", 0, 0, 0.5], ["Si", "2g", 0, 0.5, 0.628], ["Si", "2g", 0, 0.5, 0.8728]], "relaxed_in": "r²SCAN", "starting_structure": "a guess, made by putting other elements into another crystal's structure, and relaxing or resizing it with learned potentials"}, "values": {"unscreened_plasma_energy_of_free_electrons_eV": 4.09, "least_unscreened_plasma_energy_over_polarisations_eV": 3.72, "polarisation_of_plasmon_and_onset": "along c", "lowest_plasmon_eV": 17.17, "interband_onset_eV": null, "reflectance_percent": {"450 nm": 43, "550 nm": 46, "633 nm": 51, "650 nm": 52}, "permittivity_at_633_nm": {"ε1": 2.1, "ε2": 16}, "interband_ε2": {"0.5 eV": 27, "0.75 eV": 27, "1 eV": 29, "1.25 eV": 24, "1.5 eV": 18, "2 eV": 15, "3 eV": 11, "5 eV": 9.1}, "colour_CIELAB": {"L*": 75, "a*": 2, "b*": 5, "C*": 5}, "sunlight_absorbed_by_an_opaque_piece_percent": 46, "daylight_through_a_10_nm_film_percent": 31, "width_of_hyperbolic_range_eV": 0.0, "absorption_of_a_small_sphere_in_water_um2_per_um3": {"400 to 700 nm": 19, "700 to 1350 nm": 5.1}, "mean_interband_ε2_from_800_to_2500_nm": 25}, "ground_state": {"method": "r²SCAN", "program": "dft", "energy_above_hull_meV_per_atom": 0, "magnetic_order": "none"}, "notes_on_the_results": {"notes": ["The DFT code found the electrons' ground state again for the spectrum, with its own PAW datasets, at the structure that an earlier build had relaxed. The spectrum's ε₁ includes, at each photon energy, the part from the empty bands above those that are summed, and from the atoms' cores where their datasets allow that.", "The free electrons' plasma energy is 4.09 eV (3.7 across c and 4.8 along c). The plasmon is given for light polarised along c, where the crystal conducts best. That polarisation's ε₁ first rises through zero at 2.76 eV, but with an ε₂ of 5.5 that is too damped to count as a plasmon. The lowest zero that is sharp, or has little loss, is the plasmon at 17.17 eV.", "For light polarised along c, the ε₂ of the transitions between bands is already over 1 at 0.3 eV, the lowest energy that is looked at, so no onset is given. A clear window, in which it stays under 1 just above the plasmon, is looked for only where the plasmon lies under 5 eV.", "At 633 nm, by axis, ε is 6.0 + 19i across c and −5.7 + 9.0i along c. Depending on the polarisation, it reflects 49% across c and 57% along c, a contrast of 9 points by the unrounded values.", "The absorption of a small sphere of it in water has no strong, clear peak between 0.5 and 5 eV, but rises to 41 μm² per μm³ by 5 eV. The sphere's plasmon needs ε₁ near −3.5 and a small ε₂.", "From 0.76 eV to 2.75 eV, ε₁ is negative for one polarisation and positive for another, and that is the widest of several such stretches. But to count as hyperbolic it has to be larger in size than ε₂ in both, and no such range is 0.05 eV wide. Within that stretch it comes nearest at 1.05 eV, where ε is 11 + 23i across c and −23 + 48i along c.", "ε₁ only grazes zero at the plasmon of 17.17 eV, so a small change in ε₁ would remove that crossing. At energies just above the plasmon it stays under 0.01, and it turns negative again at 17.29 eV. Its widest positive stretch after that is from 20.51 eV to the spectrum's end, at 24.00 eV."]}, "run_times": {"this_property": ["r²SCAN single point with independent-particle optics (10 atoms, 384 k-points, 81 empty bands, k·p interpolation between 192 of the k-points): 39 s on 16 vCPUs (Intel Xeon)."]}}